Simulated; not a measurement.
{"series": "Wet etching of Si(OH)₂–O in the ring Si(OH)₂O(SiH₂O)₄, with 3 further water molecules", "what_changes": "the etchant", "about": "These values are gathered from the members' own records, and the series may have further members that aren't given here. A pair of members is compared in the methods that have both. The methods disagree on it if two put it in opposite orders, each by more than any stated margin, and it's otherwise too close to tell if one is within that margin. Signs are counted likewise. A percentage is null where the mean size is within the margin. Agreement between methods doesn't show that they're right.", "quantities": [{"quantity": "the free-energy barrier at 25 °C, in kJ/mol, as the largest rise from the separate reactants, their complex or an intermediate", "methods_and_checks": ["Each cluster is a free molecule, whose name gives the bond that breaks after a dash, or as atoms 1 and 2 of its SMILES, and one step's rate isn't a film's etch rate. The functionals' values are def2-TZVPD single points by PySCF 2.15.1, in SMD water unless another continuum is named, on B3LYP-D4's structures, which a learned potential proposed, and with B3LYP-D4's vibrations. Any CCSD(T) is Psi4 1.11's DLPNO, with MP2's correction to the basis limit and ωB97M-V's solvation. The separate reactants are the cluster alone, and the etchant with its waters, each at 1 mol/L but for water, which is pure. Every method's barrier is along the path whose top is the lowest found by ωB97M-V, though it may start from a minimum beside that path, and every method's highest free energy is on that same path, which needn't be the lowest by the other methods. These calculations missed their check against measurements. ωB97M-V's barriers are 13 kJ/mol (17%) off on average for molecules in water, and order 49 of 53 clearly different pairs rightly, but its differences are about as far off as the measured ones are large. Against films' etch rates it's 27 kJ/mol (30%) off for Si, Ge and their compounds, and 44 (54%) too low for metals' oxides. It orders only 24 of 35 clear pairs of films rightly, and wrongly makes nitride faster than silica in dilute HF, and Ge slower than Si in H₂O₂.", {"for": ["OH⁻", "H₃O⁺ (hydrolysis)", "water, helped by H₃PO₄", "water, helped by NH₃", "OH⁻ with N(CH₃)₄⁺"], "about": "Water's own path also runs in such a bath, so a barrier above water's doesn't mean that this etchant slows the step."}, {"for": ["H₃O⁺ (hydrolysis)"], "about": "H₃O⁺ has to stay beside the bond, and one of its own few waters attacks, so its barrier is probably higher than in a bath. "}, {"for": ["two HF", "HF with H₃O⁺", "F⁻ with NH₄⁺", "HF₂⁻ with NH₄⁺", "HF with HCl", "HF with H₃PO₄", "H₃PO₄ with H₃O⁺", "OH⁻ with N(CH₃)₄⁺"], "about": "The etchant's parts start together, and the cost of bringing them together from a dilute bath is left out."}], "members": [{"member": "water", "note": "Associative.", "ωB97M-V": 80.3, "PBE0-D3(BJ)": 77.6, "r²SCAN-D4": 69.3, "LC-ωPBE-D3(BJ)": 78.3, "ωB97M-V in C-PCM": 90.3}, {"member": "OH⁻", "note": "Associative.", "ωB97M-V": 61.5, "PBE0-D3(BJ)": 68.4, "r²SCAN-D4": 61.9, "LC-ωPBE-D3(BJ)": 65.4, "ωB97M-V in C-PCM": 56.9}, {"member": "H₃O⁺ (hydrolysis)", "note": "Associative.", "PBE0-D3(BJ)": 86.3, "r²SCAN-D4": 82.3, "LC-ωPBE-D3(BJ)": 84.2, "ωB97M-V in C-PCM": 94.5}, {"member": "HF", "note": "Associative.", "ωB97M-V": 45.9, "PBE0-D3(BJ)": 50.8, "r²SCAN-D4": 42.4, "LC-ωPBE-D3(BJ)": 48.9, "ωB97M-V in C-PCM": 55.4}, {"member": "F⁻", "note": "Associative.", "ωB97M-V": 54.1, "PBE0-D3(BJ)": 57.8, "r²SCAN-D4": 46.3, "LC-ωPBE-D3(BJ)": 65.4, "ωB97M-V in C-PCM": 47.3}, {"member": "HF₂⁻", "note": "Associative. Its record lists a doubt.", "ωB97M-V": 48.5, "PBE0-D3(BJ)": 51.9, "r²SCAN-D4": 40.7, "LC-ωPBE-D3(BJ)": 55.5, "ωB97M-V in C-PCM": 47.1}, {"member": "two HF", "note": "Associative. Its zero leaves out the coming together of HF and HF from a dilute bath, whose free energy is +4 kJ/mol by ωB97M-V at 1 mol/L, from three waters round each. Its record lists a doubt.", "ωB97M-V": 50.5, "PBE0-D3(BJ)": 54.0, "r²SCAN-D4": 44.2, "LC-ωPBE-D3(BJ)": 53.4, "ωB97M-V in C-PCM": 60.3}, {"member": "H₂F₃⁻", "note": "Associative.", "ωB97M-V": 36.4, "PBE0-D3(BJ)": 44.1, "r²SCAN-D4": 33.1, "LC-ωPBE-D3(BJ)": 46.0, "ωB97M-V in C-PCM": 44.0}, {"member": "HF with H₃O⁺", "note": "Associative. Its zero leaves out the coming together of HF and H₃O⁺ from a dilute bath, whose free energy is +21 kJ/mol by ωB97M-V at 1 mol/L, from three waters round each.", "ωB97M-V": 61.5, "PBE0-D3(BJ)": 66.2, "r²SCAN-D4": 61.3, "LC-ωPBE-D3(BJ)": 66.0, "ωB97M-V in C-PCM": 76.7}, {"member": "F⁻ with NH₄⁺", "note": "Associative. Its zero leaves out the coming together of F⁻ and NH₄⁺ from a dilute bath, whose free energy is −6 kJ/mol by ωB97M-V at 1 mol/L, from three waters round each.", "ωB97M-V": 66.5, "PBE0-D3(BJ)": 67.4, "r²SCAN-D4": 59.7, "LC-ωPBE-D3(BJ)": 75.8, "ωB97M-V in C-PCM": 61.2}, {"member": "HF₂⁻ with NH₄⁺", "note": "Associative. Its zero leaves out the coming together of HF₂⁻ and NH₄⁺ from a dilute bath, whose free energy is +11 kJ/mol by ωB97M-V at 1 mol/L, from three waters round each.", "ωB97M-V": 39.9, "PBE0-D3(BJ)": 45.7, "r²SCAN-D4": 37.9, "LC-ωPBE-D3(BJ)": 47.1, "ωB97M-V in C-PCM": 42.8}, {"member": "HF with HCl", "note": "Associative. Its zero leaves out the coming together of Cl⁻, H₃O⁺ and HF from a dilute bath, whose free energy is +45 kJ/mol by ωB97M-V at 1 mol/L, from three waters round each.", "ωB97M-V": 55.8, "PBE0-D3(BJ)": 62.3, "r²SCAN-D4": 54.7, "LC-ωPBE-D3(BJ)": 59.9, "ωB97M-V in C-PCM": 65.7}, {"member": "HF with H₃PO₄", "note": "Associative. Its zero leaves out the coming together of HF and H₃PO₄ from a dilute bath, whose free energy is +3 kJ/mol by ωB97M-V at 1 mol/L, from three waters round each.", "ωB97M-V": 44.4, "PBE0-D3(BJ)": 46.4, "r²SCAN-D4": 36.5, "LC-ωPBE-D3(BJ)": 44.6, "ωB97M-V in C-PCM": 46.9}, {"member": "H₃PO₄", "note": "Associative.", "ωB97M-V": 64.5, "PBE0-D3(BJ)": 65.0, "r²SCAN-D4": 61.3, "LC-ωPBE-D3(BJ)": 63.3, "ωB97M-V in C-PCM": 62.9}, {"member": "H₂PO₄⁻", "note": "Associative.", "ωB97M-V": 49.8, "PBE0-D3(BJ)": 49.8, "r²SCAN-D4": 42.9, "LC-ωPBE-D3(BJ)": 44.0, "ωB97M-V in C-PCM": 47.1}, {"member": "H₃PO₄ with H₃O⁺", "note": "Associative. Its zero leaves out the coming together of H₃PO₄ and H₃O⁺ from a dilute bath, whose free energy is +10 kJ/mol by ωB97M-V at 1 mol/L, from three waters round each. Its record lists a doubt.", "ωB97M-V": 70.6, "PBE0-D3(BJ)": 69.3, "r²SCAN-D4": 67.7, "LC-ωPBE-D3(BJ)": 71.0, "ωB97M-V in C-PCM": 84.6}, {"member": "water, helped by H₃PO₄", "note": "Associative.", "ωB97M-V": 88.8, "PBE0-D3(BJ)": 86.9, "r²SCAN-D4": 82.2, "LC-ωPBE-D3(BJ)": 83.3, "ωB97M-V in C-PCM": 99.9}, {"member": "water, helped by NH₃", "note": "Associative.", "ωB97M-V": 55.6, "PBE0-D3(BJ)": 60.9, "r²SCAN-D4": 55.9, "LC-ωPBE-D3(BJ)": 60.0, "ωB97M-V in C-PCM": 60.1}, {"member": "OH⁻ with N(CH₃)₄⁺", "note": "Associative. Its zero leaves out the coming together of C₄H₁₂N⁺ and OH⁻ from a dilute bath, whose free energy is +6 kJ/mol by ωB97M-V at 1 mol/L, from three waters round each.", "ωB97M-V": 64.7, "PBE0-D3(BJ)": 70.8, "r²SCAN-D4": 63.8, "LC-ωPBE-D3(BJ)": 70.6, "ωB97M-V in C-PCM": 51.7}, {"member": "HO₂⁻, keeping its O–O bond", "note": "Associative.", "ωB97M-V": 55.0, "PBE0-D3(BJ)": 60.0, "r²SCAN-D4": 55.0, "LC-ωPBE-D3(BJ)": 59.1, "ωB97M-V in C-PCM": 54.6}]}, {"quantity": "the path's highest free energy above the separate reactants at 25 °C, in kJ/mol", "methods_and_checks": ["Each cluster is a free molecule, whose name gives the bond that breaks after a dash, or as atoms 1 and 2 of its SMILES, and one step's rate isn't a film's etch rate. The functionals' values are def2-TZVPD single points by PySCF 2.15.1, in SMD water unless another continuum is named, on B3LYP-D4's structures, which a learned potential proposed, and with B3LYP-D4's vibrations. Any CCSD(T) is Psi4 1.11's DLPNO, with MP2's correction to the basis limit and ωB97M-V's solvation. The separate reactants are the cluster alone, and the etchant with its waters, each at 1 mol/L but for water, which is pure. Every method's barrier is along the path whose top is the lowest found by ωB97M-V, though it may start from a minimum beside that path, and every method's highest free energy is on that same path, which needn't be the lowest by the other methods. These calculations missed their check against measurements. ωB97M-V's barriers are 13 kJ/mol (17%) off on average for molecules in water, and order 49 of 53 clearly different pairs rightly, but its differences are about as far off as the measured ones are large. Against films' etch rates it's 27 kJ/mol (30%) off for Si, Ge and their compounds, and 44 (54%) too low for metals' oxides. It orders only 24 of 35 clear pairs of films rightly, and wrongly makes nitride faster than silica in dilute HF, and Ge slower than Si in H₂O₂.", {"for": ["OH⁻", "H₃O⁺ (hydrolysis)", "water, helped by H₃PO₄", "water, helped by NH₃", "OH⁻ with N(CH₃)₄⁺"], "about": "Water's own path also runs in such a bath, so a barrier above water's doesn't mean that this etchant slows the step."}, {"for": ["H₃O⁺ (hydrolysis)"], "about": "H₃O⁺ has to stay beside the bond, and one of its own few waters attacks, so its barrier is probably higher than in a bath. "}, {"for": ["two HF", "HF with H₃O⁺", "F⁻ with NH₄⁺", "HF₂⁻ with NH₄⁺", "HF with HCl", "HF with H₃PO₄", "H₃PO₄ with H₃O⁺", "OH⁻ with N(CH₃)₄⁺"], "about": "The etchant's parts start together, and the cost of bringing them together from a dilute bath is left out."}], "members": [{"member": "water", "ωB97M-V": 80.3, "PBE0-D3(BJ)": 77.6, "r²SCAN-D4": 69.3, "LC-ωPBE-D3(BJ)": 78.3, "ωB97M-V in C-PCM": 90.3}, {"member": "OH⁻", "ωB97M-V": 34.1, "PBE0-D3(BJ)": 40.7, "r²SCAN-D4": 30.5, "LC-ωPBE-D3(BJ)": 42.0, "ωB97M-V in C-PCM": 29.6}, {"member": "H₃O⁺ (hydrolysis)", "PBE0-D3(BJ)": 86.3, "r²SCAN-D4": 82.3, "LC-ωPBE-D3(BJ)": 84.2, "ωB97M-V in C-PCM": 94.5}, {"member": "HF", "ωB97M-V": 45.9, "PBE0-D3(BJ)": 50.8, "r²SCAN-D4": 42.4, "LC-ωPBE-D3(BJ)": 48.9, "ωB97M-V in C-PCM": 55.4}, {"member": "F⁻", "ωB97M-V": 54.1, "PBE0-D3(BJ)": 57.8, "r²SCAN-D4": 45.9, "LC-ωPBE-D3(BJ)": 65.4, "ωB97M-V in C-PCM": 47.3}, {"member": "HF₂⁻", "ωB97M-V": 48.5, "PBE0-D3(BJ)": 51.9, "r²SCAN-D4": 40.7, "LC-ωPBE-D3(BJ)": 55.5, "ωB97M-V in C-PCM": 47.1}, {"member": "two HF", "ωB97M-V": 50.5, "PBE0-D3(BJ)": 54.0, "r²SCAN-D4": 44.2, "LC-ωPBE-D3(BJ)": 53.4, "ωB97M-V in C-PCM": 60.3}, {"member": "H₂F₃⁻", "ωB97M-V": 36.4, "PBE0-D3(BJ)": 44.1, "r²SCAN-D4": 29.8, "LC-ωPBE-D3(BJ)": 46.0, "ωB97M-V in C-PCM": 44.0}, {"member": "HF with H₃O⁺", "ωB97M-V": 61.5, "PBE0-D3(BJ)": 66.2, "r²SCAN-D4": 61.3, "LC-ωPBE-D3(BJ)": 66.0, "ωB97M-V in C-PCM": 76.7}, {"member": "F⁻ with NH₄⁺", "ωB97M-V": 66.5, "PBE0-D3(BJ)": 67.4, "r²SCAN-D4": 59.7, "LC-ωPBE-D3(BJ)": 75.8, "ωB97M-V in C-PCM": 61.2}, {"member": "HF₂⁻ with NH₄⁺", "ωB97M-V": 39.9, "PBE0-D3(BJ)": 45.7, "r²SCAN-D4": 37.9, "LC-ωPBE-D3(BJ)": 47.1, "ωB97M-V in C-PCM": 42.8}, {"member": "HF with HCl", "ωB97M-V": 55.8, "PBE0-D3(BJ)": 62.3, "r²SCAN-D4": 54.7, "LC-ωPBE-D3(BJ)": 59.9, "ωB97M-V in C-PCM": 65.7}, {"member": "HF with H₃PO₄", "ωB97M-V": 44.4, "PBE0-D3(BJ)": 46.4, "r²SCAN-D4": 36.5, "LC-ωPBE-D3(BJ)": 44.6, "ωB97M-V in C-PCM": 46.9}, {"member": "H₃PO₄", "ωB97M-V": 64.5, "PBE0-D3(BJ)": 65.0, "r²SCAN-D4": 61.3, "LC-ωPBE-D3(BJ)": 63.3, "ωB97M-V in C-PCM": 62.9}, {"member": "H₂PO₄⁻", "ωB97M-V": 49.8, "PBE0-D3(BJ)": 49.8, "r²SCAN-D4": 42.9, "LC-ωPBE-D3(BJ)": 44.0, "ωB97M-V in C-PCM": 47.1}, {"member": "H₃PO₄ with H₃O⁺", "ωB97M-V": 70.6, "PBE0-D3(BJ)": 69.3, "r²SCAN-D4": 67.7, "LC-ωPBE-D3(BJ)": 71.0, "ωB97M-V in C-PCM": 84.6}, {"member": "water, helped by H₃PO₄", "ωB97M-V": 88.8, "PBE0-D3(BJ)": 86.9, "r²SCAN-D4": 82.2, "LC-ωPBE-D3(BJ)": 83.3, "ωB97M-V in C-PCM": 99.9}, {"member": "water, helped by NH₃", "ωB97M-V": 55.6, "PBE0-D3(BJ)": 56.8, "r²SCAN-D4": 49.3, "LC-ωPBE-D3(BJ)": 57.8, "ωB97M-V in C-PCM": 60.1}, {"member": "OH⁻ with N(CH₃)₄⁺", "ωB97M-V": 28.3, "PBE0-D3(BJ)": 34.5, "r²SCAN-D4": 26.2, "LC-ωPBE-D3(BJ)": 35.0, "ωB97M-V in C-PCM": 15.9}, {"member": "HO₂⁻, keeping its O–O bond", "ωB97M-V": 47.7, "PBE0-D3(BJ)": 52.8, "r²SCAN-D4": 42.5, "LC-ωPBE-D3(BJ)": 56.1, "ωB97M-V in C-PCM": 43.5}]}, {"quantity": "the free energy of the whole reaction with the neutral reagent, between separate molecules with no explicit water at 25 °C, in kJ/mol", "methods_and_checks": ["Each cluster is a free molecule, whose name gives the bond that breaks after a dash, or as atoms 1 and 2 of its SMILES, and one step's rate isn't a film's etch rate. The functionals' values are def2-TZVPD single points by PySCF 2.15.1, in SMD water unless another continuum is named, on B3LYP-D4's structures, which a learned potential proposed, and with B3LYP-D4's vibrations. Any CCSD(T) is Psi4 1.11's DLPNO, with MP2's correction to the basis limit and ωB97M-V's solvation. The separate reactants are the cluster alone, and the etchant with its waters, each at 1 mol/L but for water, which is pure.", "Against eight measured equilibria, ωB97M-V's net reactions are 28 kJ/mol (109%) too favourable for the four in which HF replaces a borate's OH, and 6 (47%) off on average for the rest.", {"for": ["HF"], "about": "Against the NBS tables (Wagman et al., J. Phys. Chem. Ref. Data 11, Suppl. 2, 1982), ωB97M-V in SMD hydrates a lone HF 14 kJ/mol (43%) too weakly, and a water 4 kJ/mol (16%) too strongly, which by itself makes the side with HF too high."}], "members": [{"member": "water", "ωB97M-V": 24.7, "PBE0-D3(BJ)": 22.2, "r²SCAN-D4": 21.4, "LC-ωPBE-D3(BJ)": 25.4, "CCSD(T)": 28.8, "ωB97M-V in C-PCM": 24.4}, {"member": "HF", "ωB97M-V": -9.8, "PBE0-D3(BJ)": -8.6, "r²SCAN-D4": -14.4, "LC-ωPBE-D3(BJ)": -6.9, "CCSD(T)": -6.5, "ωB97M-V in C-PCM": -8.6}, {"member": "H₃PO₄", "ωB97M-V": 21.1, "PBE0-D3(BJ)": 12.2, "r²SCAN-D4": 14.8, "LC-ωPBE-D3(BJ)": 16.2, "ωB97M-V in C-PCM": 19.3}], "agreement": {"margin": 4.0, "all methods": {"on_each_member's_sign": {"agree": 3, "disagree": 0}, "on_each_pair's_order": {"agree": 2, "disagree": 0, "too_close_to_tell": 1}}, "PBE0-D3(BJ) against ωB97M-V": {"on_each_member's_sign": {"agree": 3, "disagree": 0}, "on_each_pair's_order": {"agree": 2, "disagree": 0, "too_close_to_tell": 1}, "mean_difference": -3.4, "mean_absolute_difference_as_percent_of_the_mean_size": 22.7, "mean_absolute_difference_in_changes_between_members_as_percent_of_their_mean_size": 29.3}, "r²SCAN-D4 against ωB97M-V": {"on_each_member's_sign": {"agree": 3, "disagree": 0}, "on_each_pair's_order": {"agree": 2, "disagree": 0, "too_close_to_tell": 1}, "mean_difference": -4.73, "mean_absolute_difference_as_percent_of_the_mean_size": 25.5, "mean_absolute_difference_in_changes_between_members_as_percent_of_their_mean_size": 8.7}, "LC-ωPBE-D3(BJ) against ωB97M-V": {"on_each_member's_sign": {"agree": 3, "disagree": 0}, "on_each_pair's_order": {"agree": 2, "disagree": 0, "too_close_to_tell": 1}, "mean_difference": -0.433, "mean_absolute_difference_as_percent_of_the_mean_size": 15.3, "mean_absolute_difference_in_changes_between_members_as_percent_of_their_mean_size": 22.6}, "ωB97M-V in C-PCM against ωB97M-V": {"on_each_member's_sign": {"agree": 3, "disagree": 0}, "on_each_pair's_order": {"agree": 2, "disagree": 0, "too_close_to_tell": 1}, "mean_difference": -0.3, "mean_absolute_difference_as_percent_of_the_mean_size": 5.9, "mean_absolute_difference_in_changes_between_members_as_percent_of_their_mean_size": 8.7}, "CCSD(T) against ωB97M-V": {"on_each_member's_sign": {"agree": 2, "disagree": 0}, "on_each_pair's_order": {"agree": 1, "disagree": 0}, "mean_difference": 3.7, "mean_absolute_difference_as_percent_of_the_mean_size": 21.4, "mean_absolute_difference_in_changes_between_members_as_percent_of_their_mean_size": 2.3}}}]}